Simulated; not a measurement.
{"formula": "BaSrCuZn", "space_group": "R3m", "property": "Bader charges", "method": {"name": "r²SCAN+rVV10, with Bader's analysis of the density", "program": "our DFT code", "known_error": "In our tests on over 100 crystals, our DFT code's and VASP's mean charges of an element differed by 0.01 e in the median, and by about 0.3 e at most, in perchlorates, where our DFT code's match a calculation with all the electrons."}, "notes": ["A Bader charge is not an oxidation state: in a salt it's usually smaller, and in an alloy it also counts how the atoms share the space.", "Our own script averages the atoms' charges, and gives any maximum of the density on a bond between two like atoms of a non-metal or metalloid to those atoms.", "Electrons between the atoms, as in an electride, count as an atom's unless the density has a maximum there."], "values": {"mean_charges_e": {"Ba": 0.84, "Sr": 0.85, "Cu": -0.95, "Zn": -0.74}, "mean_basin_volumes_Å3": {"Ba": 42.5, "Sr": 39.6, "Cu": 27.6, "Zn": 28.4}}, "structure": {"cell": {"a": 4.414, "c": 24.538}, "sites": [["Ba", "3a", 0, 0, 0], ["Sr", "3a", 0, 0, 0.1708], ["Cu", "3a", 0, 0, 0.4227], ["Zn", "3a", 0, 0, 0.7561]], "relaxed_in": "r²SCAN+rVV10", "starting_structure": "a calculated one from the Alexandria database"}, "ground_state": {"method": "r²SCAN+rVV10", "program": "our DFT code", "energy_above_hull_meV_per_atom": 20, "magnetic_order": "none"}, "run_times": {"this_property": ["Our DFT code, r²SCAN+rVV10 single point with Bader charges (4 atoms, 1,728 k-points): 47 s on 4 vCPUs (AMD EPYC)."]}}